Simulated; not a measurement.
{"formula": "Na2GaAlS4", "space_group": "I-4", "property": "effective masses", "method": {"name": "r²SCAN without spin–orbit coupling or phonons, as the bare bands' conductivity masses, averaged over each edge's carriers at 300 K", "program": "The DFT code and BoltzTraP2 26.3.1", "known_error": "In our tests against HSE06 with spin–orbit coupling, r²SCAN's mean masses were 8% off for the electrons of 12 semiconductors and 13% off for the holes of nine, which were mostly too light."}, "notes": ["A carrier's mass is the harmonic mean over directions.", "The distance to the next band is the least at one k-point, among the states within 0.1 eV of the edge.", "The remaining notes are on the crystal's structure and ground state.", "The gap in r²SCAN is typically 20 to 30% too narrow, by our tests."], "structure": {"cell": {"a": 6.303, "c": 9.111}, "sites": [["Na", "2a", 0, 0, 0], ["Na", "2c", 0, 0.5, 0.25], ["Ga", "2b", 0, 0, 0.5], ["Al", "2d", 0, 0.5, 0.75], ["S", "8g", 0.1852, 0.2505, 0.6272]], "relaxed_in": "r²SCAN", "starting_structure": "a calculated one from the Open Quantum Materials Database"}, "values": {"electron_mass_mₑ": 0.34, "electron_masses_by_direction_mₑ": {"in the ab plane": 0.33, "along c": 0.35}, "electron_density_of_states_mass_mₑ": 0.33, "effective_density_of_conduction_states_at_300_K_per_cm3": 4.7e+18, "conduction_bottom_at": "Γ", "distance_to_the_next_conduction_band_eV": 0.66, "hole_mass_mₑ": 1.0, "hole_masses_by_direction_mₑ": {"in the ab plane": 1.5, "along c": 0.64}, "hole_density_of_states_mass_mₑ": 1.0, "effective_density_of_valence_states_at_300_K_per_cm3": 2.6e+19, "valence_top_at": "Γ", "distance_to_the_next_valence_band_eV": 0.34}, "ground_state": {"method": "r²SCAN", "program": "dft", "energy_above_hull_meV_per_atom": 1, "magnetic_order": "none"}, "run_times": {"this_property": ["r²SCAN single point with band energies, 2 runs (8 atoms, 4×4×4 k-mesh): 7 s (bands at 40 k-points) and 8 s (bands at 48 k-points) on 4 vCPUs.", "r²SCAN single point with band energies, 4 runs (8 atoms, 4×4×4 k-mesh): from 4 s (bands at 192 k-points) to 10 s (bands at 320 k-points) on 16 vCPUs, summing to 28 s.", "BoltzTraP2, band interpolation and Boltzmann transport (8 atoms, 4 bands, 464 irreducible k-points): 22 s on 4 vCPUs (AMD EPYC).", "Together these used 9.9 vCPU-minutes."]}}